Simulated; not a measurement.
{"formula": "MgFeTiO4", "space_group": "P4_122", "property": "refractive index and optical absorption", "method": {"name": "r²SCAN+U by independent particles, moved to HSE06's gap, without excitons, local fields, phonons or spin–orbit coupling", "program": "dft", "known_error": "We have no test on magnets, and in our tests on 54 other crystals with direct gaps over 1.2 eV, it missed the refractive index measured below the gap by 3% on average."}, "notes": ["In a magnet one shift for all transitions is crude, and those within an ion's own shell, which colour many such crystals, are missing.", "The onsets share the error of HSE06's gap. In our tests on 44 magnetic insulators of 3d metals, HSE06 missed the measured gap, mostly an edge of absorption, by 0.7 eV on average, and was usually too wide.", "The remaining notes are on the crystal's structure and ground state.", "In our tests on oxides, the gap in r²SCAN with a U missed measured ones by 0.5 eV on average, and was about as often too wide as too narrow.", "r²SCAN+U can choose the wrong magnetic order, or give one to a crystal that really has none."], "caution": "Some of these results are doubtful; see the notes after them.", "values": {"refractive_index_at_long_wavelengths": 2.11, "electronic_permittivity": 4.44, "refractive_index_at_589_nm": 2.22, "refractive_index_at_589_nm_by_polarisation": {"across c": 2.24, "along c": 2.19}, "birefringence_at_long_wavelengths": 0.02, "birefringence_at_589_nm": 0.047, "abbe_number": null, "onset_of_direct_absorption_at_1_per_μm_eV": 2.53, "onset_above_band_gap_eV": 0.04, "onset_of_direct_absorption_at_10_per_μm_eV": 2.71, "direct_absorption_at_589_nm_per_μm": 0, "efficiency_of_an_ideal_solar_cell_0.5_μm_thick_by_direct_absorption_percent": 10.6}, "structure": {"cell": {"a": 6.057, "c": 8.338}, "sites": [["Mg", "4a", 0, 0.2476, 0], ["Fe", "4c", 0.2481, 0.2481, 0.375], ["Ti", "4b", 0.5, 0.2404, 0], ["O", "8d", 0.0315, 0.2641, 0.7518], ["O", "8d", 0.2603, 0.4771, 0.9856]], "relaxed_in": "r²SCAN+U (U = 2.5 eV on Fe and 1.4 eV on Ti)", "starting_structure": "a calculated one from the Open Quantum Materials Database"}, "ground_state": {"method": "r²SCAN+U", "program": "dft", "energy_above_hull_meV_per_atom": 4, "magnetic_order": "antiferromagnetic"}, "notes_on_the_results": {"notes": ["Every transition is moved up by 0.61 eV, which makes the least direct gap 2.51 eV, as in HSE06. The band gap in HSE06 is 2.48 eV, and without phonons nothing is absorbed between the two.", "The transition across r²SCAN+U's least direct gap is weak: its Kane energy 2|p|²/m is 0.02 eV, as a mean over polarisations (0.01 across c and 0.03 along c). The first transition at that point whose mean Kane energy is 1 eV or more lies 2.97 eV higher.", "The polarisations' onsets lie close together: their spread, from where one reaches 1 per μm to where all do, is 0.04 eV.", "Up to 10 eV, the mean ε₂, smoothed by 0.1 eV, has peaks of 1.4 at 2.8 eV, 3.9 at 4.6 eV, 3.9 at 5.7 eV and 5.5 at 8.2 eV.", "The mean index rises by 0.2444 from 656 to 486 nm, for an Abbe number of 5.0, which doesn't count, since the crystal absorbs at or near those wavelengths.", "Sunlight (AM1.5G) offers 6.4 mA/cm² above the band gap of 2.48 eV, of which a film 500 nm thick on a mirror, with no reflection at its front, absorbs 5.3. With only the radiative loss of a perfect absorber with that gap, a film's efficiency would be 10.6%.", "The order of its spins splits polarisations that the given structure makes alike, so the spread of the onsets is unsure, and the birefringence may owe something to that order.", "The remaining notes are on the crystal's structure and ground state.", "The lowest calculated mixture of competing phases rests on the fitted energy of Fe, with which that metal's compounds are usually off by 0.1 eV for each of its atoms, and seldom by over 0.3. Alloys and other metal-rich compounds of Fe are left out in r²SCAN+U, and one of them might lower the mixture."]}, "run_times": {"this_property": ["HSE06 single point with band energies (56 atoms, 12 k-points, bands at 7 k-points, spin-polarised): 2.9 min on 32 vCPUs (AMD EPYC).", "r²SCAN+U single point with independent-particle optics (56 atoms, 90 k-points, 471 bands, k·p interpolation between the k-points, spin-polarised): 6.5 min on 16 vCPUs (AMD EPYC).", "r²SCAN+U single point with independent-particle optics (56 atoms, 90 k-points, 1 k-point for the optics, 154 empty bands, spin-polarised): 4.8 min on 16 vCPUs (AMD EPYC).", "Together these used 4.5 vCPU-hours."]}}